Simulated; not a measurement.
{"formula": "Sc2Ni3Rh", "space_group": "R-3m", "property": "optical response and colour of a metal", "method": {"name": "r²SCAN", "program": "dft", "known_error": "In our tests on 21 metals, its reflectance near 633 nm missed the measured one by 4 percentage points in the median, but by 19 to 28 in copper, TiN and AuAl₂, and in an earlier test by 38 in VN."}, "notes": ["The spectrum is that of independent particles, without local fields or spin–orbit coupling. The free electrons' damping isn't calculated, but taken as 0.1 eV. The transitions between bands are smeared by 0.1 eV, and their lifetimes, which would smooth peaks and dips, are left out.", "A reflectance is a flat surface's at normal incidence, and the colour is that of its mirror reflection in daylight. They and ε are means over polarisations. The film is free-standing and has that mean ε, and the sunlight is AM1.5G. The sphere is far smaller than the wavelength, and a value for a range is a mean over photon energy.", "The lowest plasmon is taken as the first energy at which ε₁ rises through zero with an ε₂ under 2, or under 5 if that zero is sharp. The strongest peak of energy loss can lie far higher. Over 8 eV ε₁ often grazes zero, so the plasmon can be many eV wide, and another zero could have counted. Its energy hasn't been tested against measurement."], "structure": {"cell": {"a": 4.832, "c": 12.543}, "sites": [["Sc", "6c", 0, 0, 0.3781], ["Ni", "9d", 0.5, 0, 0.5], ["Rh", "3a", 0, 0, 0]], "relaxed_in": "r²SCAN", "starting_structure": "a calculated one from the Alexandria database"}, "values": {"unscreened_plasma_energy_of_free_electrons_eV": 3.92, "polarisation_of_plasmon_and_onset": "none, as they are those of the mean ε", "lowest_plasmon_eV": 9.7, "interband_onset_eV": null, "reflectance_percent": {"450 nm": 59, "550 nm": 64, "633 nm": 66, "650 nm": 66}, "permittivity_at_633_nm": {"ε1": -9.5, "ε2": 29}, "interband_ε2": {"0.5 eV": 89, "0.75 eV": 62, "1 eV": 39, "1.25 eV": 34, "1.5 eV": 34, "2 eV": 27, "3 eV": 12, "5 eV": 8.1}, "plasmonic_quality_−ε1/ε2_at_633_nm": 0.33, "colour_CIELAB": {"L*": 84, "a*": -2, "b*": 4, "C*": 4}, "sunlight_absorbed_by_an_opaque_piece_percent": 35, "daylight_through_a_10_nm_film_percent": 17, "width_of_hyperbolic_range_eV": 0.0, "absorption_of_a_small_sphere_in_water_um2_per_um3": {"400 to 700 nm": 15, "700 to 1350 nm": 4.0}, "mean_interband_ε2_from_800_to_2500_nm": 48}, "ground_state": {"method": "r²SCAN", "program": "dft", "energy_above_hull_meV_per_atom": 52, "magnetic_order": "none"}, "notes_on_the_results": {"notes": ["The free electrons' plasma energy is 3.92 eV (3.9 across c and 4.0 along c). With the transitions between bands, the lowest plasmon lies at 9.70 eV, where the mean ε₁ rises through zero and ε₂, with the free electrons' part, is 1.5.", "The mean ε₂ of the transitions between bands is already over 1 at 0.3 eV, the lowest energy that is looked at, so no onset is given. A clear window, in which it stays under 1 just above the plasmon, is looked for only where the plasmon lies under 5 eV.", "The absorption of a small sphere of it in water has no strong, clear peak between 0.5 and 5 eV, but rises to 66 μm² per μm³ by 5 eV. The sphere's plasmon needs ε₁ near −3.5 and a small ε₂.", "From 1.20 eV to 1.42 eV, ε₁ is negative for one polarisation and positive for another. But to count as hyperbolic it has to be larger in size than ε₂ in both, and no such range is 0.05 eV wide. Within that stretch it comes nearest at 1.32 eV, where ε is 1.4 + 36i across c and −3.9 + 33i along c."]}, "run_times": {"this_property": ["r²SCAN single point with independent-particle optics (6 atoms, 9×9×9 k-mesh, 104 bands, k·p interpolation between the k-points): 60 s on 4 vCPUs (AMD EPYC)."]}}